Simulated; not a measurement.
{"formula": "Ti8S3", "space_group": "C2/m", "property": "a calculation that gave no result", "of": {"calculation": "the spins' linear response", "settings": {"transition": "Curie", "functional": "r2SCAN"}}, "method": {"name": "the spins' linear response, for the crystal as relaxed in r²SCAN", "program": "dft"}, "notes": ["The remaining notes are on the crystal's structure and ground state.", "r²SCAN can give a metal moments that are too large, or that the real one lacks, and can choose the wrong order."], "caution": "The crystal's structure or ground state is in some doubt; see the notes after the results.", "structure": {"cell": {"a": 24.968, "b": 3.317, "c": 19.182, "beta": 122.84}, "sites": [["Ti", "4i", 0.0092, 0, 0.4119], ["Ti", "4i", 0.0111, 0, 0.9256], ["Ti", "4i", 0.0602, 0, 0.7807], ["Ti", "4i", 0.1527, 0, 0.7017], ["Ti", "4i", 0.1632, 0, 0.3445], ["Ti", "4i", 0.2001, 0, 0.9684], ["Ti", "4i", 0.2345, 0, 0.5405], ["Ti", "4i", 0.2821, 0, 0.8929], ["Ti", "4i", 0.2957, 0, 0.3726], ["Ti", "4i", 0.3042, 0, 0.75], ["Ti", "4i", 0.3291, 0, 0.1618], ["Ti", "4i", 0.3781, 0, 0.5689], ["Ti", "4i", 0.4051, 0, 0.0851], ["Ti", "4i", 0.4213, 0, 0.9288], ["Ti", "4i", 0.4315, 0, 0.4444], ["Ti", "4i", 0.4496, 0, 0.7777], ["S", "4i", 0.0541, 0, 0.3231], ["S", "4i", 0.107, 0, 0.1847], ["S", "4i", 0.1289, 0, 0.5324], ["S", "4i", 0.1302, 0, 0.0284], ["S", "4i", 0.257, 0, 0.2206], ["S", "4i", 0.4277, 0, 0.3092]], "relaxed_in": "r²SCAN", "starting_structure": "a measured one from the Crystallography Open Database"}, "ground_state": {"method": "r²SCAN", "program": "dft", "energy_above_hull_meV_per_atom": 10, "magnetic_order": "ferrimagnetic", "kind_of_order_is_decided_in_this_method": false}, "notes_on_the_results": {"notes": ["The calculation in r²SCAN gave no ordering temperature. The response couldn't be completed, as happens where a moment dies on the finer mesh or the state is unstable, so there are no values.", "The remaining notes are on the crystal's structure and ground state.", "The magnetic order is undecided, since the lowest states are too close to rank with confidence."]}, "run_times": {"this_calculation": ["r²SCAN single point (44 atoms, 40 k-points, spin-polarised, light settings): 2.0 min on 16 vCPUs (AMD EPYC).", "r²SCAN single point with exchange couplings, stopped by an error (44 atoms, 180 k-points, spin-polarised): 5.3 h on 32 vCPUs (Intel Xeon).", "Together these used 169 vCPU-hours."]}}